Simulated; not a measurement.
{"formula": "FeNi4Cu2", "space_group": "C2/m", "property": "plasma frequency and Fermi velocity", "method": {"name": "r²SCAN", "program": "The DFT code and BoltzTraP2 26.3.1", "known_error": "In our tests on 28 metals, its plasma frequencies missed the measured ones by 13% in the median and were mostly too high, most of all in the magnets Fe and FeSn, at 1.7 and 2.6 times the measured."}, "notes": ["BoltzTraP2 interpolated the bands from 5612 irreducible k-points. The sums over the Fermi surface are at 300 K, without spin–orbit coupling. The plasma frequency is Drude's, unscreened. All electrons are taken to have one mean free path λ, which isn't calculated. Correlations that make electrons heavier are left out.", "These are the figures of the magnetic order that is given, and can change much with that order.", "The remaining notes are on the crystal's structure and ground state.", "r²SCAN puts the magnetic metals Cr, Fe and Co too low in energy beside many of their compounds, so one that has been made can seem unstable, most of all where that element is among its competing phases.", "r²SCAN can give a metal moments that are too large, or that the real one lacks, and can choose the wrong order."], "structure": {"cell": {"a": 7.935, "b": 3.474, "c": 5.614, "beta": 98.01}, "sites": [["Fe", "2a", 0, 0, 0], ["Ni", "4i", 0.2855, 0, 0.8637], ["Ni", "4i", 0.4309, 0, 0.2852], ["Cu", "4i", 0.1448, 0, 0.4304]], "relaxed_in": "r²SCAN", "starting_structure": "a calculated one from the Alexandria database"}, "values": {"plasma_frequency_eV": 5.76, "rms_fermi_velocity_1e5_m_per_s": 4.03, "resistivity_times_mean_free_path_1e-16_ohm_m2": 8.54, "lowest_plasma_frequency_eV": 5.61, "highest_plasma_frequency_eV": 5.95, "resistivity_times_mean_free_path_along_best_axis_1e-16_ohm_m2": 7.61, "resistivity_times_mean_free_path_along_worst_axis_1e-16_ohm_m2": 10.0, "spin_polarisation_of_current_percent": 70}, "ground_state": {"method": "r²SCAN", "program": "dft", "energy_above_hull_meV_per_atom": 82, "magnetic_order": "ferromagnetic"}, "notes_on_the_results": {"notes": ["The plasma frequency is 5.95 eV normal to the bc plane, 5.70 along b and 5.61 along c, with a root mean square of 5.76.", "The resistivity times λ is 7.61 × 10⁻¹⁶ Ω m² at 2° from the normal to the bc plane, 8.33 along b and 10.0 at 2° from c, with a harmonic mean of 8.54.", "The mean plasma frequency is 5.30 eV for the majority spin and 2.25 eV for the minority spin, which add in squares. In these sums the two spins have 0.15 and 0.70 states per eV and atom, with root-mean-square velocities of 8.75 and 1.73 × 10⁵ m/s. With one relaxation time, the current's spin polarisation is 70%, in favour of the majority spin."]}, "run_times": {"this_property": ["r²SCAN single point with band energies, 21 runs (7 atoms, 1,280 k-points, spin-polarised): from 22 s (bands at 511 k-points) to 33 s (bands at 320 k-points) on 16 vCPUs (AMD EPYC), summing to 9.5 min.", "BoltzTraP2, band interpolation and Boltzmann transport, 3 runs (7 atoms, 13 bands): from 36 s (264 irreducible k-points) to 63 s (1,990 irreducible k-points) on 4 vCPUs (AMD EPYC), summing to 2.4 min.", "BoltzTraP2, band interpolation and Boltzmann transport (7 atoms, 13 bands, 5,612 irreducible k-points): 3.5 min on 32 vCPUs (AMD EPYC).", "Together these used 4.5 vCPU-hours."]}}